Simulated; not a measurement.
{"formula": "NpCr2Si2", "space_group": "I4/mmm", "property": "Bader charges", "method": {"name": "r²SCAN, with Bader's analysis of the density", "program": "our DFT code", "known_error": "In our tests on over 100 crystals, our DFT code's and VASP's mean charges of an element differed by 0.01 e in the median, and by about 0.3 e at most, in perchlorates, where our DFT code's match a calculation with all the electrons."}, "notes": ["A Bader charge is not an oxidation state: in a salt it's usually smaller, and in an alloy it also counts how the atoms share the space.", "Our own script averages the atoms' charges, and gives any maximum of the density on a bond between two like atoms of a non-metal or metalloid to those atoms.", "Electrons between the atoms, as in an electride, count as an atom's unless the density has a maximum there.", "The values leave out spin–orbit coupling.", "The remaining notes are on the crystal's structure and ground state.", "A partly filled 5f shell has several states in r²SCAN, and a calculation can end in one that is up to 0.1 eV per atom above the lowest, with another gap and another ranking of the magnetic orders. In our tests, r²SCAN's volumes for metals with moments on uranium, plutonium or americium ran from 6% too small to 15% too large.", "The ground state's moments on neptunium are the spins alone, without the orbital moments that spin–orbit coupling brings. The real moments on neptunium, and their order, may be quite different, and in many such metals they vanish.", "DFT can miss strong correlation in the 5f bands of neptunium, so the real states at the Fermi level may be quite different.", "r²SCAN can give a metal moments that are too large, or that the real one lacks, and can choose the wrong order.", "r²SCAN's large moments on Cr made several metals' volumes over 5% too large in our tests."], "caution": "The crystal's structure or ground state is in some doubt; see the notes after the results.", "values": {"mean_charges_e": {"Np": 1.4, "Cr": 0.45, "Si": -1.15}, "mean_basin_volumes_Å3": {"Np": 20.7, "Cr": 12.9, "Si": 19.1}}, "structure": {"cell": {"a": 4.024, "c": 10.489}, "sites": [["Np", "2a", 0, 0, 0], ["Cr", "4d", 0, 0.5, 0.25], ["Si", "4e", 0, 0, 0.3873]], "relaxed_in": "r²SCAN", "starting_structure": "a calculated one from the Materials Project"}, "ground_state": {"method": "r²SCAN", "program": "our DFT code", "energy_above_hull_meV_per_atom": 0, "magnetic_order": "ferrimagnetic", "kind_of_order_is_decided_in_this_method": false}, "notes_on_the_results": {"notes": ["The remaining notes are on the crystal's structure and ground state.", "The magnetic order is undecided, since most of the net moment is that of Np spins, alone or in chains or layers, on which the other spins' couplings largely cancel, and no order was obtained that differs only in that these alternate.", "Spin–orbit coupling takes the ground state's density of states at the Fermi level from 1.00 to 0.79 per eV per atom. So large a change may come from a sharp peak, and is then unreliable.", "Its orders lie further apart than couplings of spins could put them, mostly by their fillings of the 5f orbitals, so the order is in doubt."]}, "run_times": {"this_property": ["Our DFT code, r²SCAN single point with Bader charges (5 atoms, 1,125 k-points, spin-polarised): 70 s on 4 vCPUs (Intel Xeon)."]}}